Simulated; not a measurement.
{"material": "amorphous SiO₂/largely crystalline HfO₂ with an oxide layer of Mo", "family": "dipole layers between amorphous silica and largely crystalline hafnia", "design": {"dopant": "Mo", "codopant": null, "share": 50}, "added_cations_1e14_per_cm2": {"Mo": 7.26}, "method": "Learned potentials made this structure. NEP89 quenched the two films, and PET-MAD relaxed them, and then, with every mass set to 25 u, melted the middle of the stack at 5000 K, held it at 3200 K for 4.5 ps, cooled it to 1400 K in 9 ps and then to 100 K, and relaxed it. r²SCAN at 500 eV (PAW, Γ point, dipole correction) then relaxed it for up to 12 steps, towards 0.12 eV/Å. Atoms tagged 0 stayed where the potentials put them, and those tagged 2 moved as one body. The undoped stacks' and crystalline oxides' values were calculated beforehand in the DFT code, with the same PAW files. A threshold shift is the vacuum step of a blank, which is the same stack with a layer of HfO₂, less this stack's.", "check_against_measurements": "This method missed its check: for six elements, differences between mean shifts were 0.32 V off, where 0.25 was allowed and predicting no change gives 0.44. That supports a large change's direction, and not its size. The other quantities are unchecked. No measured shift was compared for Mo.", "limits": "There is no silicon channel, gate metal or fixed charge, and the layer was put at the interface by hand. The potentials have no explicit long-range electrostatics. PET-MAD's energies favour large dipoles more than r²SCAN's do, so it probably exaggerates differences between layers. The slab's free faces can set its gap. The melt's height is fixed by an assumed volume for each oxide, which the added thickness mostly repeats.", "note": "This is one small glass. Its step scatters from glass to glass by 0.6 to 1.2 V, depending on the layer, so only the mean of many is a prediction. A state's shares are as the DFT code divides it among the atoms, and another division would give other shares.", "zero_of_the_shifts": "The blank only adds HfO₂ to HfO₂, which should shift nothing, yet its vacuum step lies 0.26 ± 0.05 V from that of the stack with no layer, for an unknown cause. So the zero of these shifts is unsure by about that much, and those from the blank were mostly more negative than the measured ones. This layer's mean shift is negative from the blank and positive from the stack with no layer, so the calculation doesn't show which way it moves a threshold.", "threshold_shift_of_all_cells_V": {"mean": -0.252, "standard_error": 0.083, "cells": 124, "mean_from_the_stack_with_no_layer": 0.008}, "r2SCAN": {"vacuum_step_hafnia_less_silica_eV": -0.924, "slab_gap_eV": 1.634, "highest_filled_state_shares": {"Si": 0.0, "O": 0.96, "Hf": 0.04, "Mo": 0.0}, "lowest_empty_state_shares": {"Si": 0.01, "O": 0.37, "Hf": 0.01, "Mo": 0.61}, "threshold_shift_V": -1.217, "largest_force_left_eV_per_angstrom": 0.866, "dopants": {"Mo": {"effective_coordination_number": 4.23, "oxygen_bond_angstrom": 1.814, "share_of_its_oxygens_on_Si": 0.2, "share_of_its_oxygens_on_Hf": 0.49}}, "Si_O_Si_bridges": 44, "oxygens_on_one_Si": 8, "O_O_bonds": 0}, "structure_from_the_learned_potentials": {"cell_angstrom": [10.5, 10.5, 31.0], "elements": "Si Si O O O Si O Si Si O O Si O O Si O O O O O O Si O O Si Si Si Si O O O Si O O O O Si O Si O O O O O Si O O O Si O O Si O Si O O Si O O O Si O Si O O O O O Si O Si O Hf O Hf O O O O O O O O O Hf Hf Hf Hf O O O O O O O Hf Hf Hf O O O O O Hf Hf O O O O Hf O Hf O O O Hf O Hf Hf O Hf O O Hf O O O O Hf Hf Hf O Hf O O O O O Hf O Hf O O O O O O O O O O Mo O O Mo Mo O O O O O O O O O Mo Mo O Mo Mo Mo O O O O O", "tags": "11010011101110000100101101000010011000100000001101111100010111110011101111111111112121212122211211222122222122221212212212121221212111212111122211111111111111111111111111111111", "positions_angstrom": [[5.647, 3.011, 12.454], [5.758, 7.565, 9.657], [6.332, 1.3, 5.338], [6.118, 4.792, 16.766], [5.314, 8.679, 8.545], [4.929, 1.329, 6.192], [9.353, 5.918, 13.684], [7.844, 3.872, 10.704], [0.974, 2.368, 10.561], [9.841, 3.925, 7.065], [8.336, 2.4, 11.118], [9.078, 1.159, 11.824], [0.465, 6.269, 11.661], [1.359, 10.039, 5.585], [8.41, 9.022, 7.532], [3.289, 8.158, 5.765], [5.456, 6.79, 6.561], [6.331, 3.946, 11.315], [3.045, 9.826, 7.778], [9.927, 9.384, 7.103], [4.533, 6.637, 10.153], [8.284, 3.799, 7.527], [4.952, 1.793, 11.671], [0.068, 1.162, 11.16], [10.483, 0.13, 6.23], [7.987, 2.161, 14.445], [7.74, 1.018, 6.112], [6.879, 6.454, 7.256], [4.402, 2.863, 6.272], [0.426, 1.409, 7.1], [2.512, 1.854, 10.552], [3.821, 6.833, 6.544], [3.861, 0.31, 5.501], [4.501, 3.806, 13.25], [0.211, 5.167, 16.136], [8.003, 7.577, 6.927], [0.567, 2.962, 7.491], [3.082, 6.84, 8.022], [1.534, 5.081, 11.631], [7.867, 2.301, 7.099], [8.279, 9.181, 9.124], [9.19, 0.723, 5.359], [6.716, 6.516, 8.875], [3.444, 5.372, 5.918], [4.472, 10.071, 8.551], [1.948, 3.514, 6.917], [5.032, 9.927, 14.687], [4.22, 10.419, 10.081], [2.856, 9.693, 6.147], [9.242, 3.896, 17.769], [8.619, 5.112, 11.357], [3.486, 5.808, 9.231], [6.547, 8.336, 10.82], [3.202, 4.252, 14.066], [8.104, 3.951, 9.118], [0.556, 2.949, 9.109], [3.469, 4.04, 6.867], [3.177, 0.074, 12.45], [7.447, 10.14, 6.894], [0.089, 1.918, 16.29], [9.757, 6.073, 15.243], [0.345, 9.663, 13.546], [9.411, 6.296, 12.091], [9.035, 1.434, 13.424], [3.98, 4.497, 8.372], [5.157, 0.792, 7.725], [2.39, 5.296, 10.282], [8.324, 10.274, 11.482], [3.685, 0.952, 11.18], [7.414, 4.981, 6.831], [8.077, 8.873, 10.733], [8.926, 7.738, 11.531], [4.035, 7.588, 21.364], [8.111, 5.979, 20.553], [7.509, 9.64, 21.726], [2.444, 4.235, 19.778], [9.285, 8.401, 22.004], [5.62, 3.19, 21.919], [3.972, 6.398, 19.628], [0.894, 1.061, 20.748], [5.444, 5.749, 21.633], [0.266, 5.925, 19.827], [2.273, 9.65, 25.653], [5.769, 8.488, 22.045], [2.271, 2.966, 24.128], [2.077, 2.182, 19.597], [5.77, 8.215, 24.134], [6.239, 9.772, 18.904], [4.021, 6.811, 23.648], [5.972, 1.344, 18.367], [9.273, 9.646, 25.658], [7.521, 9.333, 23.841], [2.27, 1.59, 25.6], [0.083, 9.123, 20.025], [9.361, 3.614, 21.951], [4.023, 0.3, 25.225], [0.674, 4.737, 18.097], [9.311, 2.075, 20.497], [2.272, 6.84, 25.603], [0.522, 9.333, 23.838], [0.524, 6.812, 23.647], [7.67, 8.776, 19.903], [0.521, 4.083, 23.835], [5.771, 2.966, 24.128], [7.522, 0.299, 25.226], [2.269, 4.398, 25.654], [7.52, 6.813, 23.647], [8.238, 8.973, 14.728], [4.02, 1.562, 23.644], [7.522, 5.55, 25.227], [0.524, 1.561, 23.642], [9.272, 2.966, 24.128], [2.263, 6.026, 17.688], [5.773, 4.394, 25.657], [1.753, 0.754, 18.111], [4.021, 5.55, 25.229], [7.523, 1.562, 23.643], [9.329, 7.44, 19.973], [0.522, 5.549, 25.226], [9.272, 6.836, 25.601], [0.542, 9.877, 21.748], [4.022, 4.084, 23.84], [8.588, 3.441, 15.252], [9.272, 8.216, 24.132], [3.946, 1.61, 16.651], [4.025, 9.336, 23.837], [9.272, 1.586, 25.596], [2.574, 8.272, 14.31], [2.273, 8.216, 24.131], [0.833, 9.416, 18.148], [0.522, 0.3, 25.224], [9.11, 0.45, 21.673], [3.943, 4.41, 21.246], [4.726, 8.79, 19.513], [5.771, 9.644, 25.662], [2.581, 5.872, 21.754], [9.272, 4.396, 25.655], [6.451, 0.463, 20.643], [7.232, 4.687, 21.658], [8.436, 6.637, 16.089], [0.935, 4.685, 21.395], [5.773, 1.584, 25.595], [7.522, 4.084, 23.838], [5.769, 6.835, 25.603], [7.825, 1.27, 15.853], [3.975, 1.76, 20.259], [1.96, 0.278, 15.373], [1.907, 3.171, 17.585], [6.148, 6.5, 14.608], [7.481, 3.016, 20.295], [0.061, 7.542, 15.213], [3.25, 7.354, 18.258], [4.697, 7.419, 17.016], [2.108, 8.548, 16.922], [1.034, 9.104, 14.964], [3.97, 9.267, 13.546], [8.962, 1.369, 18.538], [0.842, 3.621, 11.576], [2.257, 3.228, 21.979], [7.198, 9.052, 17.231], [2.295, 8.684, 21.999], [9.717, 7.92, 18.044], [4.791, 8.117, 12.651], [2.308, 5.115, 13.052], [5.169, 3.873, 19.439], [8.616, 8.491, 16.291], [5.706, 2.26, 19.863], [6.655, 2.454, 13.585], [2.336, 1.837, 16.278], [9.052, 2.335, 16.908], [5.241, 5.963, 15.92], [10.185, 9.738, 16.387], [0.272, 3.31, 19.773], [2.43, 2.989, 14.784], [3.665, 5.204, 15.291], [2.274, 8.371, 19.35]]}, "structure_after_r2SCAN": {"cell_angstrom": [10.5, 10.5, 31.0], "elements": "Si Si O O O Si O Si Si O O Si O O Si O O O O O O Si O O Si Si Si Si O O O Si O O O O Si O Si O O O O O Si O O O Si O O Si O Si O O Si O O O Si O Si O O O O O Si O Si O Hf O Hf O O O O O O O O O Hf Hf Hf Hf O O O O O O O Hf Hf Hf O O O O O Hf Hf O O O O Hf O Hf O O O Hf O Hf Hf O Hf O O Hf O O O O Hf Hf Hf O Hf O O O O O Hf O Hf O O O O O O O O O O Mo O O Mo Mo O O O O O O O O O Mo Mo O Mo Mo Mo O O O O O", "tags": "11010011101110000100101101000010011000100000001101111100010111110011101111111111112121212122211211222122222122221212212212121221212111212111122211111111111111111111111111111111", "positions_angstrom": [[5.418, 3.258, 12.204], [5.775, 7.578, 9.661], [6.332, 1.3, 5.338], [6.232, 4.801, 16.642], [5.314, 8.679, 8.545], [4.929, 1.329, 6.192], [9.521, 6.178, 13.474], [7.74, 4.156, 10.673], [0.894, 2.46, 10.603], [9.841, 3.925, 7.065], [8.207, 2.76, 11.311], [8.852, 1.379, 11.833], [0.379, 6.418, 11.254], [1.359, 10.039, 5.585], [8.41, 9.022, 7.532], [3.289, 8.158, 5.765], [5.456, 6.79, 6.561], [6.231, 4.309, 11.271], [3.045, 9.826, 7.778], [9.927, 9.384, 7.103], [4.537, 6.671, 10.161], [8.284, 3.799, 7.527], [4.962, 2.122, 11.16], [-0.146, 1.382, 11.217], [10.483, 0.13, 6.23], [7.575, 2.342, 14.33], [7.74, 1.018, 6.112], [6.879, 6.454, 7.256], [4.402, 2.863, 6.272], [0.426, 1.409, 7.1], [2.375, 1.799, 10.603], [3.821, 6.833, 6.544], [3.861, 0.31, 5.501], [4.064, 3.854, 12.833], [0.274, 5.645, 15.896], [8.003, 7.577, 6.927], [0.567, 2.962, 7.491], [3.082, 6.84, 8.022], [1.467, 5.267, 11.512], [7.867, 2.301, 7.099], [8.279, 9.181, 9.124], [9.19, 0.723, 5.359], [6.716, 6.516, 8.875], [3.444, 5.372, 5.918], [4.472, 10.071, 8.551], [1.948, 3.514, 6.917], [5.088, 10.354, 15.093], [4.163, 10.427, 10.078], [2.856, 9.693, 6.147], [9.083, 4.567, 17.44], [8.472, 5.482, 11.19], [3.519, 5.824, 9.216], [6.532, 8.381, 10.821], [2.999, 4.495, 13.841], [8.104, 3.951, 9.118], [0.556, 2.949, 9.109], [3.469, 4.04, 6.867], [3.576, 0.473, 12.573], [7.447, 10.14, 6.894], [-0.255, 2.409, 16.177], [9.864, 6.556, 14.986], [0.468, 10.048, 13.181], [9.404, 6.576, 11.904], [8.653, 1.498, 13.444], [3.98, 4.497, 8.372], [5.157, 0.792, 7.725], [2.424, 5.294, 10.232], [8.077, 10.554, 11.315], [3.733, 1.098, 11.076], [7.414, 4.981, 6.831], [8.001, 9.062, 10.715], [8.969, 8.078, 11.542], [3.255, 8.327, 21.078], [7.686, 6.741, 20.246], [6.872, 10.293, 21.219], [2.055, 4.978, 19.478], [8.722, 9.157, 21.616], [5.137, 3.86, 21.605], [3.998, 7.396, 19.372], [0.33, 1.78, 20.413], [4.995, 6.394, 21.451], [-0.13, 6.648, 19.576], [1.687, 10.445, 25.297], [5.104, 9.28, 21.594], [1.685, 3.76, 23.771], [1.628, 2.88, 19.383], [5.185, 9.009, 23.777], [6.267, 10.804, 18.073], [3.435, 7.606, 23.291], [5.612, 2.332, 17.913], [8.687, 10.441, 25.302], [6.935, 10.128, 23.484], [1.685, 2.384, 25.244], [-0.244, 9.768, 19.705], [8.837, 4.358, 21.626], [3.437, 1.095, 24.869], [0.585, 5.53, 17.905], [8.816, 2.815, 20.154], [1.686, 7.635, 25.246], [-0.064, 10.128, 23.481], [-0.062, 7.607, 23.29], [7.298, 9.544, 19.405], [-0.065, 4.878, 23.478], [5.186, 3.761, 23.771], [6.937, 1.094, 24.87], [1.683, 5.193, 25.298], [6.934, 7.608, 23.291], [8.317, 9.368, 14.301], [3.434, 2.357, 23.287], [6.936, 6.344, 24.87], [-0.062, 2.356, 23.286], [8.686, 3.76, 23.771], [2.219, 6.76, 17.519], [5.187, 5.189, 25.3], [1.483, 1.332, 17.9], [3.435, 6.344, 24.872], [6.937, 2.356, 23.287], [8.905, 8.171, 19.6], [-0.064, 6.344, 24.869], [8.686, 7.631, 25.244], [-0.118, 10.64, 21.426], [3.436, 4.879, 23.483], [8.281, 3.719, 14.905], [8.686, 9.01, 23.775], [3.665, 2.319, 16.321], [3.439, 10.131, 23.48], [8.686, 2.38, 25.24], [2.695, 8.774, 14.224], [1.687, 9.011, 23.774], [0.802, 9.902, 17.997], [-0.063, 1.095, 24.867], [8.504, 1.177, 21.292], [3.511, 5.107, 21.011], [4.668, 9.81, 17.96], [5.185, 10.438, 25.305], [2.1, 6.624, 21.388], [8.686, 5.191, 25.298], [6.029, 1.209, 20.078], [6.744, 5.43, 21.306], [8.492, 7.09, 15.74], [0.382, 5.403, 21.109], [5.187, 2.379, 25.238], [6.936, 4.879, 23.481], [5.183, 7.63, 25.246], [7.37, 1.703, 15.825], [3.543, 2.454, 19.897], [1.807, 0.798, 15.177], [1.581, 3.749, 17.398], [6.266, 6.268, 14.339], [7.013, 3.808, 19.93], [0.15, 8.015, 14.932], [3.39, 8.095, 17.821], [4.753, 7.438, 16.615], [2.2, 9.199, 16.735], [1.079, 9.631, 14.677], [4.245, 9.697, 13.757], [8.407, 2.027, 18.265], [0.861, 3.764, 11.574], [1.73, 3.947, 21.632], [7.332, 9.612, 16.793], [1.649, 9.451, 21.705], [9.703, 8.419, 17.719], [5.248, 8.583, 13.001], [2.171, 5.555, 12.954], [4.682, 4.671, 19.193], [8.694, 8.955, 15.892], [5.249, 3.03, 19.491], [6.24, 2.637, 13.466], [2.017, 2.405, 16.127], [8.723, 3.032, 16.651], [5.357, 5.923, 15.716], [10.215, 10.199, 16.063], [-0.149, 4.055, 19.527], [1.982, 3.438, 14.565], [3.772, 5.176, 15.087], [2.322, 9.094, 19.204]]}, "run_times": ["melt and quench of 2 cells with the learned potential PET-MAD, 64 runs (176 atoms): 2,245 to 7,920 s each on 4 vCPUs (AMD EPYC, Intel Xeon).", "r²SCAN relaxation, 128 runs (176 atoms): 134 to 1,519 s each on 16 vCPUs (AMD EPYC, Intel Xeon).", "HSE06 single point, 4 runs (176 atoms): 613 to 1,022 s each on 16 vCPUs (AMD EPYC, Intel Xeon)."]}